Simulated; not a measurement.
{"formula": "TiO(IO3)2", "space_group": "Cmc2_1", "property": "electric field gradients and quadrupole couplings", "method": {"name": "r²SCAN+rVV10", "program": "dft", "known_error": "In our tests on 74 crystals, 83 quadrupole couplings of various elements lay typically 10% from the measured ones, and within 25% four times in five, though small ones can be far off."}, "notes": ["The gradients are for atoms at rest. Vzz is the tensor's principal value of largest size. A coupling is the size of eQVzz/h, for the isotope's tabulated quadrupole moment Q (Stone, IAEA, INDC(NDS)-0833, 2021). A site's number counts its element's sites in the structure's order.", "Spin–orbit coupling is left out, which can move the gradients at and beside I. In our tests it moved some heavy elements' by next to nothing, and Bi's in Bi₂Se₃ by over half.", "The remaining notes are on the crystal's structure and ground state.", "The gap in r²SCAN+rVV10 is typically 20 to 30% too narrow, by our tests."], "structure": {"cell": {"a": 10.173, "b": 8.062, "c": 7.186}, "sites": [["Ti", "4a", 0, 0.0054, 0], ["I", "8b", 0.2416, 0.3062, 0.2344], ["O", "4a", 0, 0.0752, 0.2328], ["O", "8b", 0.1369, 0.1678, 0.5429], ["O", "8b", 0.1378, 0.1701, 0.9266], ["O", "8b", 0.1695, 0.4918, 0.7356]], "relaxed_in": "r²SCAN+rVV10", "starting_structure": "a calculated one from the Materials Project"}, "values": {"sites": {"Ti": {"Vzz_1e21_V_per_m2": -8.27, "asymmetry": 0.05, "isotope": "49Ti", "quadrupole_coupling_size_MHz": 49.4, "highest_NQR_line_MHz": 10.6}, "I": {"Vzz_1e21_V_per_m2": -58.5, "asymmetry": 0.32, "Vzz_axis": "at 53° to its shortest bond (to O)", "isotope": "127I", "quadrupole_coupling_size_MHz": 973, "highest_NQR_line_MHz": 286}, "O1": {"Vzz_1e21_V_per_m2": -1.52, "asymmetry": 0.02, "isotope": "17O", "quadrupole_coupling_size_MHz": 0.94, "highest_NQR_line_MHz": 0.282}, "O2": {"Vzz_1e21_V_per_m2": 13.4, "asymmetry": 0.21, "isotope": "17O", "quadrupole_coupling_size_MHz": 8.32, "highest_NQR_line_MHz": 2.47}, "O3": {"Vzz_1e21_V_per_m2": 13.4, "asymmetry": 0.22, "isotope": "17O", "quadrupole_coupling_size_MHz": 8.28, "highest_NQR_line_MHz": 2.46}, "O4": {"Vzz_1e21_V_per_m2": 13.3, "asymmetry": 0.06, "isotope": "17O", "quadrupole_coupling_size_MHz": 8.24, "highest_NQR_line_MHz": 2.47}}}, "ground_state": {"method": "r²SCAN+rVV10", "program": "dft", "energy_above_hull_meV_per_atom": 8, "magnetic_order": "none"}, "notes_on_the_results": {"notes": ["By Löwdin's projections, I's p orbital along the axis of Vzz holds 1.12 electrons, and the two across it 0.82 each on average. These counts move charge from anions to cations, so they compare only between sites with like neighbours, and to about 0.03 electron. In our tests such counts followed large changes of a gradient, but not always those of about 10%."]}, "run_times": {"this_property": ["r²SCAN+rVV10 single point with electric field gradients (20 atoms, 144 k-points): 13 s on 16 vCPUs (AMD EPYC).", "r²SCAN+rVV10 single point (20 atoms, 144 k-points): 20 s on 16 vCPUs (AMD EPYC).", "Together these used 8.8 vCPU-minutes."]}}